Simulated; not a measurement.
{"formula": "SnS2", "space_group": "P-3m1", "property": "Seebeck coefficient against doping and temperature", "of": {"carriers": "holes"}, "method": {"name": "Boltzmann equation at a constant relaxation time, on r²SCAN's bands with spin–orbit coupling and without rVV10", "program": "The DFT code and BoltzTraP2 26.3.1"}, "notes": ["BoltzTraP2 interpolated the bands from 405 k-points that symmetry leaves distinct, and misses further points near the edges by about 1 meV.", "Each mass is that of one parabolic band with as many holes and the same conductivity or Seebeck coefficient.", "The values without an axis are for grains of all orientations side by side.", "While one sign of carrier conducts, the coefficient depends on how the relaxation time changes with energy, and not on its length. The second set of values has scattering in proportion to the density of states, which in doped crystals missed measurements by more, nearly always falling short, and sometimes had the wrong sign.", "Doping only moves the Fermi level in the static crystal's bands, which is crude at 10²¹ per cm³. Phonon drag and polarons are left out, and whether the crystal can be so doped or so heated isn't calculated.", "The remaining notes are on the crystal's structure and ground state.", "The gap in r²SCAN+rVV10 is typically 20 to 30% too narrow, by our tests."], "caution": "Some of these results are doubtful; see the notes after them.", "values": {"net_doping_per_cm3": [1e+18, 1e+19, 1e+20, 1e+21], "seebeck_coefficient_microvolt_per_K": {"300 K": [674, 476, 279, 105], "600 K": [774, 576, 379, 198], "900 K": [843, 645, 448, 258]}, "seebeck_coefficient_with_scattering_by_density_of_states_microvolt_per_K": {"300 K": [651, 453, 255, 64], "600 K": [716, 518, 320, 129], "900 K": [769, 573, 375, 185]}, "seebeck_coefficient_by_axis_microvolt_per_K": {"a": {"300 K": [732, 534, 338, 165], "600 K": [846, 648, 450, 256], "900 K": [892, 694, 496, 298]}, "c": {"300 K": [660, 462, 264, 78], "600 K": [735, 537, 340, 154], "900 K": [800, 602, 404, 217]}}, "conductivity_over_relaxation_time_1e18_per_ohm_m_s": {"300 K": [0.023, 0.23, 2.3, 20], "600 K": [0.02, 0.2, 2.0, 19], "900 K": [0.018, 0.18, 1.8, 17]}, "conductivity_over_relaxation_time_by_axis_1e18_per_ohm_m_s": {"a": {"300 K": [0.0069, 0.07, 0.71, 9.2], "600 K": [0.01, 0.11, 1.1, 12], "900 K": [0.013, 0.13, 1.3, 13]}, "c": {"300 K": [0.056, 0.56, 5.5, 42], "600 K": [0.039, 0.39, 3.8, 32], "900 K": [0.029, 0.29, 2.8, 25]}}, "undoped_seebeck_coefficient_microvolt_per_K": {"900 K": -506}, "undoped_seebeck_coefficient_with_scattering_by_density_of_states_microvolt_per_K": {"900 K": -894}, "undoped_seebeck_coefficient_by_axis_microvolt_per_K": {"a": {"900 K": -747}, "c": {"900 K": 343}}, "undoped_conductivity_over_relaxation_time_1e18_per_ohm_m_s": {"900 K": 0.00064}, "undoped_conductivity_over_relaxation_time_by_axis_1e18_per_ohm_m_s": {"a": {"900 K": 0.00074}, "c": {"900 K": 0.00042}}, "undoped_carriers_of_each_sign_per_cm3": {"900 K": 9200000000000000.0}, "fermi_level_below_the_valence_band_top_eV": {"300 K": [-0.15, -0.09, -0.03, 0.06], "600 K": [-0.35, -0.23, -0.11, 0.03], "900 K": [-0.57, -0.4, -0.22, -0.02]}, "conductivity_mass_in_electron_masses": {"300 K": [1.2, 1.2, 1.2, 1.4], "600 K": [1.4, 1.4, 1.4, 1.5], "900 K": [1.6, 1.6, 1.6, 1.6]}, "seebeck_mass_in_electron_masses": {"300 K": [4.1, 4.1, 4.0, 3.8], "600 K": [4.4, 4.4, 4.4, 4.7], "900 K": [5.0, 5.0, 5.0, 5.2]}, "highest_power_factor_over_relaxation_time_1e10_W_per_m_K2_s": {"300 K": 24, "600 K": 74, "900 K": 120}, "doping_at_that_power_factor_per_cm3": {"300 K": 4e+20, "600 K": 1e+21, "900 K": 1e+21}, "seebeck_coefficient_at_that_power_factor_microvolt_per_K": {"300 K": 166, "600 K": 198, "900 K": 258}, "gap_of_these_bands_eV": 1.75}, "structure": {"cell": {"a": 3.661, "c": 5.965}, "sites": [["Sn", "1a", 0, 0, 0], ["S", "2d", "1/3", "2/3", 0.2455]], "relaxed_in": "r²SCAN+rVV10", "starting_structure": "a measured one from the Crystallography Open Database"}, "ground_state": {"method": "r²SCAN+rVV10", "program": "dft", "energy_above_hull_meV_per_atom": 0, "magnetic_order": "none"}, "notes_on_the_results": {"notes": ["The bands have a gap of 1.75 eV, against a gap of 1.75 eV without spin–orbit coupling.", "Within 0.3 eV of their top, the valence bands have maxima at Γ (one valley), at a point near k = (0.17, 0, 0.08) (6 valleys, 0.12 eV lower) and at A (one valley, 0.26 eV lower). Here k is in the reciprocal axes of the conventional cell. Valleys with a barrier of under 15 meV between them count as one.", "The undoped values hang on the gap, and the coefficient above all on the assumption that electrons and holes have the same relaxation time. At 900 K they hold only for a perfect crystal, since a real one's defects can outnumber so few carriers. At 900 K the coefficient can be tens of μV/K off, since the sums count no state over 18 kT from the Fermi level. At 300 and 600 K the gap is too wide for the sums to give them.", "The highest power factor is sought among the dopings of 10¹⁷ to 10²¹ per cm³ that give the coefficient the carriers' own sign, and leave the Fermi level within 0.5 eV of the gap. At 600 and 900 K it is still rising at one of those limits."], "on_the_method": {"known_error": "In our only tests with gaps over 1 eV in r²SCAN, on three oxides and TiCoSb, whose gaps reach 2.2 eV, it fell short of all 14 measured coefficients, typically by a third."}}, "run_times": {"this_property": ["r²SCAN single point, 2 runs (3 atoms): 3 s (196 k-points) and 4 s (700 k-points) on 4 vCPUs.", "r²SCAN single point with band energies, 3 runs (3 atoms, 196 k-points): from 3 s (bands at 32 k-points) to 5 s (bands at 127 k-points) on 4 vCPUs, summing to 11 s.", "r²SCAN+SOC single point with band energies, 2 runs (3 atoms, 196 k-points): 10 s (bands at 80 k-points) and 14 s (bands at 153 k-points) on 4 vCPUs (AMD EPYC).", "r²SCAN+SOC single point with band energies (3 atoms, 196 k-points, bands at 212 k-points): 8 s on 16 vCPUs (AMD EPYC).", "BoltzTraP2, band interpolation and Boltzmann transport (3 atoms, 6 bands, 405 irreducible k-points): 13 s on 4 vCPUs (AMD EPYC).", "BoltzTraP2, band interpolation and search for valleys (3 atoms, 6 bands, 405 irreducible k-points): 10 s on 4 vCPUs (AMD EPYC).", "Together these used 6.5 vCPU-minutes."]}}